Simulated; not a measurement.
{"formula": "NaVMo2O8", "space_group": "C2/m", "property": "relaxed structure and formation energy", "method": {"name": "r²SCAN+U (U = 1 eV on V and 2.7 eV on Mo)", "program": "dft", "known_error": "On oxides and halides with a U in our tests, it missed measured formation enthalpies by 0.03 eV per atom and volumes by 1% on average. Its competing phases and elements may have used any of our builds. Put on one zero, their energies agreed within 0.13 meV per atom in nine of ten, but about one magnetic run in fifty ended in another state."}, "notes": ["A learned potential took the relaxation's first steps, and DFT finished it. No distortion of lower symmetry was looked for, except any that an order of spins or orbitals brings, so the crystal may be unstable against one.", "The energies of the metals with a U, and of O₂, F₂ and Cl₂, each have a shift that is fitted to measured formation enthalpies.", "A label such as O1 counts that element's sites, in the structure's order.", "Through its 6 O, Na shares edges with 2 V, and corners with 6 Mo. Through its 6 O, V shares edges with 2 Na, and corners with 6 Mo. Through its 4 O, Mo shares corners with 3 Na and 3 V.", "The formation energy is relative to bcc Na, V's fitted energy, Mo's fitted energy and O₂'s fitted energy.", "Our list of phases has no other structure of this formula, so none was compared.", "In our tests on oxides, the gap in r²SCAN with a U missed measured ones by 0.5 eV on average, and was about as often too wide as too narrow.", "r²SCAN+U can choose the wrong magnetic order, or give one to a crystal that really has none.", "With a U, an order of the d orbitals can distort a crystal far more than it really does."], "caution": "Some of these results are doubtful; see the notes after them.", "values": {"formation_energy_eV_per_atom": -2.135, "energy_above_hull_meV_per_atom": 22, "band_gap_eV": 1.25, "gap_is_direct": false, "least_direct_gap_eV": 1.37, "density_g_per_cm3": 3.74, "volume_Å3_per_atom": 14.56, "magnetic_order": "ferromagnetic", "kind_of_order_is_decided_in_this_method": false, "net_moment_μB_per_formula_unit": 2.0, "dimensions_of_bonding": 3, "is_polar": false, "nearest_neighbours_Å": {"Mo–O": 1.71, "V–O": 1.99, "Na–O": 2.43}, "neighbours": {"Na": "6 O (2 at 2.43 and 4 at 2.44 Å) [NaO₆ octahedron, angles 70 to 110°]", "V": "6 O (4 at 1.99 and 2 at 2.01 Å) [VO₆ octahedron]", "Mo": "4 O (1 at 1.71, 1 at 1.75 and 2 at 1.81 Å) [MoO₄ tetrahedron]", "O1": "1 Mo at 1.75 Å and 1 V at 2.01 Å (Mo–O–V 147°)", "O2": "1 Mo at 1.71 Å and 1 Na at 2.43 Å", "O3": "1 Mo at 1.81 Å, 1 V at 1.99 Å (Mo–O–V 135°) and 1 Na at 2.44 Å"}, "shortest_distances_of_other_pairs_Å": {"Na–V": 3.37, "V–Mo": 3.52, "Na–Mo": 3.6}, "lowest_mixture_of_other_formulas": [{"formula": "Na2Mo2O7", "space_group": "Cmce", "share_of_atoms": 0.367, "formation_energy_eV_per_atom": -2.091, "structure_is_from": "the Materials Project"}, {"formula": "VMoO5", "space_group": "P4/n", "share_of_atoms": 0.35, "formation_energy_eV_per_atom": -2.167, "structure_is_from": "our own calculations"}, {"formula": "MoO2", "space_group": "P4_2/mnm", "share_of_atoms": 0.15, "formation_energy_eV_per_atom": -2.052, "structure_is_from": "the Materials Project"}, {"formula": "NaV2O5", "space_group": "C2/c", "share_of_atoms": 0.133, "formation_energy_eV_per_atom": -2.427}], "energy_above_that_mixture_meV_per_atom": 22}, "structure": {"cell": {"a": 9.026, "b": 5.745, "c": 6.743, "beta": 92}, "sites": [["Na", "2a", 0, 0, 0], ["V", "2c", 0, 0, 0.5], ["Mo", "4i", 0.3532, 0, 0.2652], ["O", "4i", 0.2179, 0, 0.4452], ["O", "4i", 0.2687, 0, 0.0338], ["O", "8j", 0.0321, 0.2423, 0.708]], "relaxed_in": "r²SCAN+U (U = 1 eV on V and 2.7 eV on Mo)", "before_relaxation": {"source": "a calculated one from the Alexandria database", "space_group": "P-3m1", "cell": {"a": 5.779, "c": 6.46}, "sites": [["Na", "1a", 0, 0, 0], ["V", "1b", 0, 0, 0.5], ["Mo", "2d", "1/3", "2/3", 0.2281], ["O", "2d", "1/3", "2/3", 0.9578], ["O", "6i", 0.1605, 0.8395, 0.3139]]}}, "notes_on_the_results": {"notes": ["The hull is built from a list of measured and predicted phases of these elements, in the same method. Most of those were relaxed by a learned potential and then loosely by DFT, which in a few left the potential's cell as it was. Where a further search of such a phase's structure and magnetic order ended lower and lowers the hull, that result counts.", "The crystal's relaxation moved far from the starting structure.", "The crystal's relaxation began in space group P-3m1 with 12 atoms in the primitive cell, and didn't keep that symmetry.", "The magnetic order is undecided, since the lowest states are too close to rank with confidence.", "Occupations of the d shells' natural orbitals, out of 1 for each spin, with U = 2.7 eV on Mo and 1 eV on V: V, majority 0.96, 0.95, 0.27, 0.21, 0.14 and minority 0.22, 0.20, 0.10, 0.07 × 2; Mo, majority 0.42, 0.41 × 2, 0.39, 0.38 and minority 0.41, 0.40, 0.39, 0.38, 0.36.", "The electrons with a U may settle in several states, and this is the lowest that a search found in this cell. The orbitals with a U have less symmetry than the starting structure, and the atoms were free to follow.", "The band gap is indirect, from a point near k = (0.62, 0, −0.39) to Γ. Both edges of the gap belong to the majority spin. The least direct gap within one spin lies at a point near k = (0.44, 0, −0.25). Here k is in the reciprocal axes of the conventional cell."]}, "run_times": {"relaxation_and_ground_state": ["The learned potential PET-OMat, first guess at the structure, which DFT may not use (12 atoms): 9 s on 4 vCPUs (Intel Xeon).", "r²SCAN+U single point (12 atoms, 4×4×4 k-mesh, spin-polarised): 28 s on 4 vCPUs (Intel Xeon).", "r²SCAN+U search for the lowest filling of the orbitals, 3 runs (12 atoms, 18 k-points, spin-polarised, light settings): 19 s to 2.9 min each on 4 vCPUs (Intel Xeon), summing to 3.9 min.", "r²SCAN+U single point, 17 runs: from 7 s (12 atoms, 48 k-points, light settings) to 57 s (24 atoms, 30 k-points, spin-polarised, light settings) on 4 vCPUs (Intel Xeon), summing to 7.2 min.", "r²SCAN+U single point, 12 runs: from 11 s (24 atoms, 24 k-points, spin-polarised, light settings) to 3.1 min (48 atoms, 72 k-points, spin-polarised) on 16 vCPUs (Intel Xeon), summing to 7.7 min.", "r²SCAN+U relaxation, 11 runs: from 19 s (12 atoms, 240 k-points, 5 steps) to 21 min (48 atoms, 72 k-points, spin-polarised, 15 steps) on 16 vCPUs (Intel Xeon), summing to 39 min.", "r²SCAN+U relaxation (12 atoms, 48 k-points, 11 steps): 33 s on 4 vCPUs (Intel Xeon).", "r²SCAN+U single point with band energies, 2 runs (12 atoms, 288 k-points, spin-polarised): 13 s (bands at 44 k-points) and 25 s (bands at 117 k-points) on 16 vCPUs (Intel Xeon).", "Together these used 13 vCPU-hours."]}}